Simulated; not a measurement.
{"step": "SiClF* → SiCl* + F*", "face": "CoSi(100)", "about": "Part of a network of reactions for the thermal atomic layer deposition of CoSi on itself. The slab was cut from the crystal at rev-vdW-DF2's lattice (a = 4.419 Å), and is 7.5 Å thick, with its lowest 50% of atoms held and Co and Si outermost. In rev-vdW-DF2 it had the lowest surface energy, by only 1 to 3%, of 29 endings of 6 low-index faces that aren't polar, each in its smallest cell, at chemical potentials midway between those of the film's equilibria with its two neighbouring solids. In rev-vdW-DF2's tests of this slab with Cl, CO and an adatom, a finer k-mesh than the energies' moved an energy of adsorption by up to 0.008 eV (0.5%), a wider cell (where the site was the same) by 0.005 eV (0.3%), and more held layers by 0.01 eV (0.7%), where the percentages are of those energies' mean size. The clean slab has no moment in rev-vdW-DF2, but r²SCAN+rVV10 has a magnetic state that is 20 meV an atom lower, which isn't used.", "method": "Plane-wave PAW DFT in our DFT code. rev-vdW-DF2 made the structures and vibrations, from starts that learned potentials proposed, and r²SCAN+rVV10, optB88-vdW and RPBE are single points on those structures. optB88-vdW is close kin to rev-vdW-DF2, so their agreement shows little, and RPBE has no dispersion, so it binds large fragments too weakly. A star marks what is adsorbed. Each fragment is alone in its cell on a clean face, where a film that grows is crowded and rough. Energies are electronic, with no zero-point energy unless they say so. The slab is Co48Si48, with its lowest 48 atoms held, in a cell of 1.17 nm² by 25 Å, with a dipole correction. Its k-mesh is 2×2 shifted for structures and 3×3 for energies, which are extrapolated from a Gaussian smearing of 0.2 eV. Each energy had a search for lower electronic states. rev-vdW-DF2's also tested for a magnet, and the other methods have spin only where it found one. Wavenumbers are with the slab held still, so by the reduced mass the stretch of a bond to one of its atoms is too low, by up to about half where that atom is much the lighter. Reactants and products are each at their lowest found, and apart, from runs that aren't among those timed here. Atoms count as bonded within 1.22 times the sum of their covalent radii plus 0.1 Å, and hollows of different stacking aren't told apart.", "search": "The learned potential PET-MAD began 18 scans and 40 guesses with the bonds half made, and refined the lowest, which it also tried at 24 other places. Another learned potential climbed from 32 copies of the lowest tops. DFT tried 3 of the lowest paths, and a lower one may exist. Moves between sites and conformers are taken to be faster than the step. One calculator jumped between all these structures, which is the likely cause of any warning on its trajectory's energy.", "known_errors": ["Against 15 barriers of small molecules on Ru, Rh, Ir and NiAl, derived from measurements (three are those of functionals that match molecular beams, one of them RPBE), the mean absolute error was 0.41 eV (46% of the mean size) in rev-vdW-DF2, 0.50 (55%) in r²SCAN+rVV10, 0.35 (39%) in optB88-vdW and 0.16 (18%) in RPBE. On average rev-vdW-DF2 put the 7 from the gas 0.56 eV (77%) too low, the 5 splittings on the surface 0.29 eV (31%) too low and the 3 recombinations 0.28 eV (22%) too high. In rev-vdW-DF2, 29 differences between them of over 0.2 eV (0.87 on average) were 58% off, and 86% had the right sign. So rev-vdW-DF2 missed our pass mark (0.2 eV and 25%, with differences under 50% off and 85% right in sign). RPBE met it. Trends between faces are barely tested. No measured case had a halogen, a precursor or a large ligand, or was on Mo or a silicide.", "A random 162 steps were searched again on PET-MAD alone, about three times as hard and from another seed. In rev-vdW-DF2 its top was over 0.1 eV lower (about 14% of a typical barrier) in 24, and that much higher in 11. Only 10 of the lower ones were converged saddles that lead to the products, and those were at most 0.5 eV lower.", "As a test of the program alone, VASP made r²SCAN+rVV10 single points on the same structures for 1099 steps of smaller fragments without spin. Its barriers differed from our DFT code's by a mean 0.004 eV (0.6% of their mean size), and by at most 0.03."], "outcome": "The top is a saddle that was converged on DFT's forces, with a negative curvature along its mode. DFT relaxations from its two sides gave the structures before and after it. Those could stop at 0.05 eV/Å, so either may be a shelf and no true minimum.", "top_above_the_reactants_eV": {"rev-vdW-DF2": 0.66, "r²SCAN+rVV10": 0.71, "optB88-vdW": 0.65, "RPBE": 0.6, "range": "0.11 eV, 17% of their mean size (0.06 eV without RPBE)"}, "reaction_energy_eV": {"rev-vdW-DF2": 0.24, "r²SCAN+rVV10": 0.34, "optB88-vdW": 0.21, "RPBE": 0.23, "range": "0.13 eV, 51% of their mean size (0.13 eV without RPBE)", "signs": "agree"}, "rates": {"about": "By transition-state theory, at kT/h over the highest in free energy of the top and the two sides, with no tunnelling, diffusion or count of equivalent paths. Where two fragments meet, a constant is per site, and is to be multiplied by both coverages. The adsorbate's atoms vibrate harmonically on a rigid slab, with imaginary modes and those under 50 cm⁻¹ raised to that, which understates the entropy of what is loosely bound.", "°C": [200, 300, 400], "forward": {"rev-vdW-DF2_zero_point_change_to_the_top_eV": -0.02, "rev-vdW-DF2_prefactor_over_the_top_at_300_°C_per_s": "5.7e+12", "log10_rate_constant_per_s": {"rev-vdW-DF2": [5.9, 7.2, 8.0], "r²SCAN+rVV10": [5.4, 6.7, 7.6], "optB88-vdW": [6.1, 7.3, 8.1], "RPBE": [6.6, 7.7, 8.5], "range": [1.2, 1.0, 0.9], "range_without_RPBE": [0.7, 0.6, 0.5]}}, "backward": {"rev-vdW-DF2_zero_point_change_to_the_top_eV": 0.0, "rev-vdW-DF2_prefactor_over_the_top_at_300_°C_per_s": "3.3e+12", "log10_rate_constant_per_s": {"rev-vdW-DF2": [8.0, 8.8, 9.4], "r²SCAN+rVV10": [8.5, 9.2, 9.7], "optB88-vdW": [7.9, 8.7, 9.2], "RPBE": [8.6, 9.3, 9.8], "range": [0.7, 0.6, 0.6], "range_without_RPBE": [0.6, 0.5, 0.5]}}}, "in_rev-vdW-DF2": {"apart": {"SiClF*": "Si to 2 Co and 1 Si; Cl to 1 Co", "F*": "F to 1 Si", "SiCl*": "Si to 2 Co and 3 Si; Cl to 1 Co"}, "along_the_path": {"before": {"eV_against_the_top_on_the_structures_mesh": -0.66, "parting_F1–Si2_Å": 1.62, "bonded": "Si to 2 Co and 1 Si; Cl to 1 Co"}, "top": {"eV_against_the_top_on_the_structures_mesh": 0.0, "parting_F1–Si2_Å": 2.09, "bonded": "F to 1 Si; Si to 2 Co and 1 Si"}, "after": {"eV_against_the_top_on_the_structures_mesh": -0.12, "parting_F1–Si2_Å": 2.87, "bonded": "F to 1 Si; Si to 2 Co and 1 Si"}}, "at_the_top": {"bonds_to_the_slab_Å": {"F1–Si(s)": [1.8], "Si2–Co(s)": [2.22, 2.27], "Si2–Si(s)": [2.5]}, "own_bonds_Å": {"F1–Si2": 2.09, "Si2–Cl3": 2.09}, "bader_charge_e": -0.42, "bader_charges_e": {"F1": -0.88, "Si2": 1.17, "Cl3": -0.71}, "work_function_eV": {"clean": 4.79, "with_it": 5.03}, "d_band_centre_of_the_bonded_atoms_when_clean_eV": -1.2, "largest_move_of_a_slab_atom_Å": 0.17, "wavenumbers_cm-1": "123i 42 91 146 179 217 239 409 529", "structure_Å": "F1 0.00 0.00 1.73; Si2 -1.57 -1.32 1.32; Cl3 -1.01 -2.36 3.04; Si(s) 0.72 0.07 0.08; Co(s) -0.88 -1.53 -0.83; Si(s) -2.53 -3.17 -0.05; Co(s) -3.33 -0.92 0.03"}}, "run_times": ["a search for a fragment's poses with the learned potential PET-MAD (99 atoms): 483 s on 16 vCPUs (AMD EPYC).", "a search for a step's saddles with the learned potential PET-MAD (99 atoms): 890 s on 16 vCPUs (AMD EPYC).", "rev-vdW-DF2 search for a saddle and its ends in our DFT code, with the learned potential PET-MAD choosing the steps (99 atoms): 748 s on 16 vCPUs (AMD EPYC).", "rev-vdW-DF2 relaxation of a slab in our DFT code (96 atoms): 26 s on 16 vCPUs (AMD EPYC).", "rev-vdW-DF2 single point on a slab in our DFT code, with a search for lower electronic states, 3 runs (96 to 99 atoms): 18 to 606 s each on 16 vCPUs (AMD EPYC).", "r²SCAN+rVV10 single point on a slab in our DFT code, with a search for lower electronic states, 2 runs (96 to 99 atoms): 130 to 173 s each on 16 vCPUs (AMD EPYC).", "optB88-vdW single point on a slab in our DFT code, with a search for lower electronic states, 2 runs (96 to 99 atoms): 42 to 108 s each on 16 vCPUs (AMD EPYC, Intel Xeon).", "RPBE single point on a slab in our DFT code, with a search for lower electronic states, 2 runs (96 to 99 atoms): 36 to 132 s each on 16 vCPUs (AMD EPYC, Intel Xeon).", "searches for saddles and their ends with a learned potential, and not DFT (99 atoms): 19 s on one shared H100.", "rev-vdW-DF2 force constants of an adsorbate by finite differences in our DFT code (99 atoms): 391 s on 16 vCPUs (Intel Xeon)."]}